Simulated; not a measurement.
{"formula": "RbMgVO4", "space_group": "F-43m", "property": "Bader charges", "method": {"name": "r²SCAN, with Bader's analysis of the density", "program": "our DFT code", "known_error": "In our tests on over 100 crystals, our DFT code's and VASP's mean charges of an element differed by 0.01 e in the median, and by about 0.3 e at most, in perchlorates, where our DFT code's match a calculation with all the electrons."}, "notes": ["A Bader charge is not an oxidation state: in a salt it's usually smaller, and in an alloy it also counts how the atoms share the space.", "Our own script averages the atoms' charges, and gives any maximum of the density on a bond between two like atoms of a non-metal or metalloid to those atoms.", "The remaining notes are on the crystal's structure and ground state.", "In a chromate or an alkali metal's vanadate, the gap in r²SCAN can be too wide, as four were by 15 to 23% in our tests."], "structure": {"cell": {"a": 8.326}, "sites": [["Rb", "4a", 0, 0, 0], ["Mg", "4c", 0.25, 0.25, 0.25], ["V", "4b", 0.5, 0.5, 0.5], ["O", "16e", 0.382, 0.382, 0.382]], "relaxed_in": "r²SCAN", "starting_structure": "a calculated one from the Alexandria database"}, "values": {"mean_charges_e": {"Rb": 0.91, "Mg": 1.75, "V": 2.3, "O": -1.24}, "mean_basin_volumes_Å3": {"Rb": 30.2, "Mg": 5.0, "V": 7.7, "O": 21.0}}, "ground_state": {"method": "r²SCAN", "program": "our DFT code", "energy_above_hull_meV_per_atom": 52, "magnetic_order": "none"}, "notes_on_the_results": {"notes": ["The basins leave out 12% of the cell, where the density is under 0.001 electrons per bohr³."]}, "run_times": {"this_property": ["Our DFT code, r²SCAN single point with Bader charges (7 atoms, 7×7×7 k-mesh): 14 s on 4 vCPUs (Intel Xeon)."]}}